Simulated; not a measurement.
{"formula": "C18H36Cl4N8O6Pt", "space_group": "P-1", "property": "spin–orbit splittings at the band edges", "method": {"name": "r²SCAN with spin–orbit coupling", "program": "dft", "known_error": "In our tests on 11 semiconductors with no atom heavier than tellurium, r²SCAN's split-off energies were typically 5% under the measured ones (in Carrier and Wei, arXiv:cond-mat/0403409), while its gaps are usually too narrow, and its spin splittings have had only one test against measurement (Sakano et al., arXiv:1205.3005)."}, "notes": ["The bands, and so the gap, were made self-consistent with spin–orbit coupling, with no atom moved.", "The crystal has an inversion, which with time reversal keeps every level twofold, so no band's spins are split.", "Coordinates of k are in the reciprocal axes of the conventional cell.", "The remaining notes are on the crystal's structure and ground state.", "In a crystal of molecules, the gap in r²SCAN+rVV10 was typically 35 to 45% narrower than by G₀W₀ in our tests."], "caution": "The crystal's structure or ground state is in some doubt; see the notes after the results.", "structure": {"cell": {"a": 6.885, "b": 8, "c": 13.722, "alpha": 104.74, "beta": 98.55, "gamma": 95.78}, "sites": [["N", "2i", 0.1913, 0.4978, 0.7563], ["N", "2i", 0.2077, 0.9755, 0.1139], ["N", "2i", 0.323, 0.7871, 0.4631], ["N", "2i", 0.4233, 0.0234, 0.2904], ["H", "2i", -0.0305, 0.541, 0.393], ["H", "2i", -0.0475, 0.6151, 0.7051], ["H", "2i", 0.191, 0.3442, 0.8553], ["H", "2i", 0.1624, 1.0002, 0.5569], ["H", "2i", 0.1837, 0.0355, 0.6922], ["H", "2i", 0.1778, 0.6673, 0.6642], ["H", "2i", 0.2262, 0.183, 0.4264], ["H", "2i", 0.2132, 0.0673, 0.1814], ["H", "2i", 0.2749, 0.7174, 0.9666], ["H", "2i", 0.2943, 0.5953, 0.0578], ["H", "2i", 0.3164, 0.1864, 0.6443], ["H", "2i", 0.241, 0.6671, 0.3238], ["H", "2i", 0.363, 0.3543, 0.3959], ["H", "2i", 0.3568, 0.3669, 0.5259], ["H", "2i", 0.4315, 0.6986, 0.821], ["H", "2i", 0.4635, 0.4943, 0.8446], ["H", "2i", 0.5125, 0.7142, 0.0382], ["H", "2i", 0.478, 0.5222, 0.7222], ["Pt", "1a", 0, 0, 0], ["C", "2i", 0.0972, 0.3838, 0.7955], ["C", "2i", 0.0813, 0.563, 0.6783], ["C", "2i", 0.2623, 0.0478, 0.6303], ["C", "2i", 0.3287, 0.8658, 0.1214], ["C", "2i", 0.361, 0.2786, 0.4518], ["C", "2i", 0.3545, 0.7137, 0.0401], ["C", "2i", 0.4031, 0.5573, 0.7877], ["C", "2i", 0.4349, 0.9494, 0.632], ["C", "2i", 0.4605, 0.8129, 0.5427], ["O", "2i", 0.0813, 0.6768, 0.2311], ["O", "2i", 0.3535, 0.6657, 0.3794], ["O", "2i", 0.4523, 0.8823, 0.2097], ["Cl", "2i", 0.1219, 0.2974, 0.0578], ["Cl", "2i", 0.2091, 0.9672, 0.8802]], "relaxed_in": "r²SCAN+rVV10", "starting_structure": "a measured one from the Crystallography Open Database"}, "values": {"r²SCAN_gap_without_the_coupling_eV": 2.33, "r²SCAN_gap_with_the_coupling_eV": 2.37, "valence_top_at": "zone-boundary point k = (0.5, 0, 0)", "conduction_bottom_at": "zone-boundary point k = (0.5, 0, 0)", "valence_spin_splitting_meV": 0, "valence_spin_splitting_coefficient_α_eV_Å": 0, "conduction_spin_splitting_meV": 0, "conduction_spin_splitting_coefficient_α_eV_Å": 0}, "ground_state": {"method": "r²SCAN+rVV10", "program": "dft", "energy_above_hull_meV_per_atom": 299, "magnetic_order": "none"}, "notes_on_the_results": {"notes": ["Without the coupling, neither edge is a threefold level that lies clear of the other bands, so no split-off energy is given.", "The remaining notes are on the crystal's structure and ground state.", "The crystal's relaxation moved far from the starting structure.", "Its volume ends 8% smaller than in the measured structure from which it began. The calculation leaves out thermal and zero-point expansion."]}, "run_times": {"this_property": ["r²SCAN single point, 2 runs (73 atoms): 19 s (72 k-points) and 25 s (18 k-points) on 16 vCPUs.", "r²SCAN single point with band energies, 2 runs (73 atoms, 18 k-points): 11 s (bands at 23 k-points) and 62 s (bands at 95 k-points) on 16 vCPUs.", "r²SCAN+SOC single point with band energies (73 atoms, 18 k-points, with a search for the band edges over many further k-points): 28 s on 16 vCPUs (AMD EPYC).", "Together these used 39 vCPU-minutes."]}}